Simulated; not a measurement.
{"formula": "MnFe4B2P", "space_group": "I4/mcm", "property": "surface energy and work function", "of": {"face": "(1 0 1)", "termination": "half a plane of P, with Fe at 0.29 Å beneath it as cut"}, "method": {"name": "r²SCAN on a slab", "program": "dft", "known_error": "In our r²SCAN tests on four faces of Fe and Ni, work functions were 0.25 to 1.0 eV too low, and Fe's mean surface energy matched measurement; other magnets' are untested."}, "notes": ["The slab was started in the crystal's magnetic order, and no other was tried at the face.", "The surface stress is rough: in our test on one face of a metal, it went from 0.8 to 1.9 N/m with the mesh and the thickness.", "The moments are sizes, for each element's outermost atoms, however deep those lie. Each is within a sphere whose radius is about 0.4 of its atom's shortest bond, so a change in that bond at the face changes the value by that alone.", "The cut leaves half of one plane on each side, and a face that ends in a whole plane can have very different values.", "The cut breaks 31.1 Fe–Fe (2.63 to 2.91 Å), 18.7 Fe–B (2.15 to 2.21 Å), 12.5 Fe–P (2.34 Å), 12.5 Mn–Fe (2.51 Å), 6.2 Mn–B (2.21 Å) and 3.1 Mn–P (2.56 Å) bonds per nm², for the two new faces together.", "The slab is bare and stoichiometric. A learned potential (PET-OMat) chose its cut and starting positions, from which r²SCAN relaxed it. A reconstruction may have been missed, and no other thickness was tried.", "The remaining notes are on the crystal's structure and ground state.", "r²SCAN puts the magnetic metals Cr, Fe and Co too low in energy beside many of their compounds, so one that has been made can seem unstable, most of all where that element is among its competing phases.", "r²SCAN can give a metal moments that are too large, or that the real one lacks, and can choose the wrong order."], "values": {"surface_energy_J_per_m2": 2.38, "work_function_eV": 4.51, "tensile_surface_stress_averaged_over_directions_N_per_m": 2.0, "outer_atoms_move_out_from_slab_middle_A": {"P": 0.01}, "moment_within_spheres_of_topmost_atoms_μB": {"Fe": 2.78, "Mn": 3.29}, "their_moment_within_spheres_in_the_crystal_μB": {"Fe": 2.19, "Mn": 2.69}}, "structure": {"cell": {"a": 5.515, "c": 10.255}, "sites": [["Mn", "4c", 0, 0, 0], ["Fe", "16l", 0.1686, 0.6686, 0.1407], ["B", "8h", 0.3829, 0.8829, 0], ["P", "4a", 0, 0, 0.25]], "relaxed_in": "r²SCAN", "starting_structure": "a calculated one from the Materials Project", "slab": {"atoms": 96, "thickness_A": 14.6, "surface_cell": {"a": 5.52, "b": 11.64, "gamma": 90.0}}}, "ground_state": {"method": "r²SCAN", "program": "dft", "energy_above_hull_meV_per_atom": 38, "magnetic_order": "ferromagnetic"}, "notes_on_the_results": {"notes": ["Another cut of this face gives 2.39 J/m², as the mean of its two sides."]}, "run_times": {"this_property": ["The learned potential PET-OMat, first guess at the structure, which DFT may not use (16 atoms): 12 s on 4 vCPUs (AMD EPYC).", "The learned potential PET-OMat, screening and relaxations of candidate slabs, 3 runs (at most 96 atoms): from 85 s (1 face) to 2.5 min (13 faces) on 16 vCPUs, summing to 5.4 min.", "r²SCAN relaxation in a fixed cell, 6 runs (spin-polarised, cell with vacuum): from 39 s (32 atoms, 49 k-points, 6 steps) to 9.6 min (96 atoms, 28 k-points, 8 steps) on 16 vCPUs (AMD EPYC), summing to 22 min.", "r²SCAN single point, 11 runs (spin-polarised): from 62 s (32 atoms, 100 k-points, cell with vacuum) to 8.2 min (96 atoms, 50 k-points, cell with vacuum) on 16 vCPUs, summing to 32 min.", "Together these used 16 vCPU-hours.", "These runs were for 6 cuts of its faces together."]}}